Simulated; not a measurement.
{"material": "amorphous HfSiO₄ on Si", "family": "amorphous insulators on silicon, germanium and other cubic channels", "design": {"channel": "Si", "host": "Hf", "guest": "Si", "share": 0.5, "nitrogen": 0}, "what": "one cell of amorphous HfSiO₄", "formula": "Hf18O72Si18", "method": "Quenched from the melt with the learned potential PET-MAD, which also gave the vibrations, and relaxed with its cell in r²SCAN (our DFT code). The gap with vibrations is from one snapshot, so its difference from the gap at rest is noisy. A gap is at Γ. It passes over one filled level for every 20 anions, and up to as many empty ones that are spread over fewer than ten atoms. The optical permittivity is from r²SCAN in VASP.", "check_against_measurements": {"summary": "This method failed its check, against internal photoemission from one group on 12 channels and photoemission from seven groups on silicon. Between channels, a change in the insulator's conduction edge over the channel's valence edge was 0.68 eV off (root mean square), where 0.5 was allowed and predicting no change gives 0.70. A change of insulator was 0.69 eV off for electrons, against 0.64, and 0.87 for holes, against 0.92. Without silica, both were about twice as far off as predicting no change. Against internal photoemission, the conduction edges of insulators other than silica lay 0.5 eV too low on silicon, on average, and 0.5 eV too high on germanium. Barriers for holes were 0.7 eV too high on average, and Al₂O₃'s and HfO₂'s on silicon 0.9 to 2.3 eV too high. Nine of the alloy channels weren't compared, SiGe among them. The channel's gap, which the barrier for electrons subtracts, is unchecked, as are the density, the permittivity and the bonds.", "properties": {}}, "caveats": ["By our own rule, a cell is partly crystallised if its cations' strongest Bragg peak is over half a perfect crystal's. Glassy ones have 0.15 to 0.4 of it, and some lie between.", "The hybrid's gaps of these glasses can miss those of real films by about 2 eV either way. Silica's is 9.9 eV against a measured 8.9 (Afanas'ev and Stesmans, 2000)."], "quench_ps": 13.8, "partly_crystallised": false, "density_g_cm3": 5.406, "optical_permittivity_zz": 3.015, "gap_ev": {"r2scan": 5.125, "hse06": 6.251, "dielectric_dependent_pbe0": 7.815, "dielectric_dependent_pbe0_with_vibrations": 7.986}, "cations": {"Hf": {"anions_around": 5.944, "median_bond_angstrom": 2.087}, "Si": {"anions_around": 4.0, "median_bond_angstrom": 1.622}}, "largest_force_left_ev_angstrom": 0.033, "structure_from_learned_potential": {"lattice_angstrom": [[11.573, 0.0, 0.0], [0.0, 11.573, 0.0], [0.0, 0.0, 11.573]], "sites_fractional": [["Si", 0.6299, 0.6557, 0.2128], ["Hf", 0.8896, 0.6037, 0.1482], ["Si", 0.8905, 0.4114, 0.3943], ["O", 0.3202, 0.7864, 0.4408], ["Hf", 0.976, 0.0246, 0.6735], ["O", 0.6326, 0.5164, 0.2176], ["Hf", 0.6703, 0.639, 0.68], ["O", 0.7465, 0.1012, 0.5188], ["O", 0.7158, 0.5563, 0.8199], ["O", 0.1907, 0.8932, 0.8958], ["O", 0.5584, 0.764, 0.706], ["Si", 0.5539, 0.8805, 0.6291], ["O", 0.5282, 0.1888, 0.7716], ["O", 0.9483, 0.0321, 0.2678], ["O", 0.7263, 0.2118, 0.2773], ["O", 0.0589, 0.3559, 0.7236], ["O", 0.2744, 0.1444, 0.1534], ["O", 0.6093, 0.9872, 0.7064], ["Hf", 0.2111, 0.2419, 0.0161], ["Si", 0.2796, 0.6553, 0.4238], ["Hf", 0.3143, 0.2685, 0.2707], ["Hf", 0.971, 0.0747, 0.9954], ["O", 0.8639, 0.2077, 0.002], ["O", 0.1437, 0.0233, 0.7142], ["Si", 0.7382, 0.2319, 0.9513], ["O", 0.8091, 0.7694, 0.7746], ["O", 0.504, 0.0934, 0.0275], ["Hf", 0.8075, 0.8665, 0.9174], ["Si", 0.3447, 0.4335, 0.5233], ["O", 0.6234, 0.8588, 0.5117], ["O", 0.5868, 0.6966, 0.0821], ["O", 0.626, 0.8996, 0.1637], ["O", 0.4206, 0.915, 0.5995], ["O", 0.5526, 0.7211, 0.3084], ["O", 0.7627, 0.7082, 0.2338], ["Si", 0.6402, 0.3995, 0.517], ["O", 0.8075, 0.5109, 0.0308], ["Si", 0.0622, 0.434, 0.8457], ["O", 0.398, 0.284, 0.9756], ["Si", 0.568, 0.8341, 0.0549], ["Si", 0.2164, 0.0145, 0.832], ["O", 0.9186, 0.8801, 0.6103], ["O", 0.2447, 0.0013, 0.4934], ["O", 0.067, 0.1823, 0.1032], ["O", 0.5485, 0.3562, 0.4168], ["Si", 0.5005, 0.2271, 0.0585], ["Si", 0.1583, 0.1096, 0.4895], ["O", 0.3109, 0.7025, 0.8136], ["O", 0.1899, 0.2126, 0.5774], ["O", 0.3134, 0.3648, 0.4079], ["O", 0.2889, 0.5875, 0.9924], ["Si", 0.3547, 0.9176, 0.4752], ["O", 0.6092, 0.5214, 0.5745], ["O", 0.1731, 0.9092, 0.2687], ["O", 0.9368, 0.9733, 0.853], ["O", 0.671, 0.3092, 0.6166], ["O", 0.7546, 0.9542, 0.3309], ["O", 0.1843, 0.1659, 0.3595], ["O", 0.6305, 0.8862, 0.9359], ["O", 0.3984, 0.4895, 0.8183], ["O", 0.0243, 0.0775, 0.5077], ["Hf", 0.8349, 0.1243, 0.3753], ["O", 0.8985, 0.4884, 0.2783], ["O", 0.7478, 0.4133, 0.4203], ["Hf", 0.5922, 0.8844, 0.3457], ["Si", 0.2926, 0.5706, 0.8499], ["Hf", 0.0706, 0.5505, 0.5962], ["O", 0.8338, 0.9834, 0.0573], ["O", 0.1606, 0.5313, 0.8052], ["O", 0.0492, 0.5613, 0.1085], ["O", 0.924, 0.2765, 0.3872], ["O", 0.6963, 0.1197, 0.8771], ["O", 0.4232, 0.3638, 0.6138], ["Hf", 0.2917, 0.7823, 0.9646], ["Si", 0.7999, 0.4768, 0.896], ["Hf", 0.2076, 0.5534, 0.1433], ["O", 0.1507, 0.112, 0.9155], ["O", 0.2427, 0.3759, 0.1604], ["O", 0.267, 0.613, 0.291], ["O", 0.0645, 0.947, 0.0899], ["O", 0.9596, 0.4719, 0.5013], ["O", 0.9844, 0.7751, 0.2197], ["O", 0.8684, 0.1488, 0.7117], ["O", 0.4334, 0.8551, 0.0206], ["O", 0.9349, 0.4862, 0.8491], ["O", 0.1884, 0.7474, 0.1051], ["Hf", 0.7035, 0.1517, 0.6744], ["Hf", 0.1148, 0.067, 0.2273], ["Hf", 0.5265, 0.0375, 0.8653], ["Si", 0.1818, 0.3111, 0.6711], ["O", 0.1135, 0.3702, 0.9552], ["O", 0.2631, 0.2801, 0.7796], ["O", 0.2178, 0.4321, 0.6], ["O", 0.1543, 0.6382, 0.4848], ["O", 0.4436, 0.9656, 0.3772], ["O", 0.8515, 0.7598, 0.0374], ["Hf", 0.6336, 0.3513, 0.2699], ["Hf", 0.4272, 0.3244, 0.7809], ["O", 0.6344, 0.275, 0.045], ["O", 0.7501, 0.3468, 0.8712], ["Hf", 0.8373, 0.8824, 0.1973], ["O", 0.3558, 0.0299, 0.8313], ["Si", 0.8881, 0.7541, 0.6573], ["Si", 0.1029, 0.836, 0.1731], ["O", 0.0027, 0.6779, 0.6805], ["O", 0.4789, 0.2717, 0.1955], ["O", 0.8016, 0.6776, 0.579], ["O", 0.3669, 0.5677, 0.4948]]}, "structure_after_r2scan": {"lattice_angstrom": [[11.425, -0.181, -0.366], [-0.181, 11.407, 0.082], [-0.366, 0.082, 11.493]], "sites_fractional": [["Si", 0.6227, 0.6555, 0.2212], ["Hf", 0.8752, 0.5934, 0.1388], ["Si", 0.8864, 0.4052, 0.3882], ["O", 0.3464, 0.8015, 0.4414], ["Hf", 0.958, 0.0229, 0.6711], ["O", 0.6088, 0.5162, 0.2293], ["Hf", 0.6582, 0.6338, 0.6659], ["O", 0.8127, 0.1013, 0.5772], ["O", 0.6995, 0.5359, 0.805], ["O", 0.184, 0.8925, 0.8876], ["O", 0.5552, 0.7655, 0.6951], ["Si", 0.5655, 0.8928, 0.6335], ["O", 0.5341, 0.1928, 0.7842], ["O", 0.9458, 0.0373, 0.2628], ["O", 0.7308, 0.1975, 0.3051], ["O", 0.0515, 0.3654, 0.7064], ["O", 0.2769, 0.1508, 0.1558], ["O", 0.6309, 0.9922, 0.7217], ["Hf", 0.2098, 0.2487, 0.0128], ["Si", 0.2929, 0.6709, 0.428], ["Hf", 0.3308, 0.2729, 0.2778], ["Hf", 0.958, 0.0783, 0.966], ["O", 0.8605, 0.2026, 0.0352], ["O", 0.1323, 0.0273, 0.7041], ["Si", 0.7385, 0.2297, 0.9725], ["O", 0.7963, 0.7515, 0.7536], ["O", 0.5071, 0.0923, 0.0305], ["Hf", 0.8015, 0.8403, 0.9056], ["Si", 0.3464, 0.4421, 0.5262], ["O", 0.6308, 0.8806, 0.5161], ["O", 0.5709, 0.6958, 0.0885], ["O", 0.6375, 0.9021, 0.165], ["O", 0.4359, 0.944, 0.6035], ["O", 0.5585, 0.7315, 0.3152], ["O", 0.7631, 0.7007, 0.2273], ["Si", 0.6364, 0.3821, 0.5161], ["O", 0.8001, 0.4857, 0.0202], ["Si", 0.0574, 0.4408, 0.8313], ["O", 0.3995, 0.2842, 0.9757], ["Si", 0.5651, 0.8345, 0.057], ["Si", 0.2091, 0.0179, 0.8252], ["O", 0.9124, 0.874, 0.5974], ["O", 0.2482, 0.0071, 0.4956], ["O", 0.0666, 0.1836, 0.0856], ["O", 0.5508, 0.3334, 0.4069], ["Si", 0.5019, 0.2267, 0.0633], ["Si", 0.1573, 0.1115, 0.4852], ["O", 0.3209, 0.7099, 0.8211], ["O", 0.1826, 0.2196, 0.5723], ["O", 0.3121, 0.3799, 0.4057], ["O", 0.2771, 0.5893, 0.9946], ["Si", 0.3655, 0.9384, 0.4759], ["O", 0.5992, 0.5048, 0.5652], ["O", 0.1704, 0.9112, 0.264], ["O", 0.9299, 0.9403, 0.8387], ["O", 0.673, 0.2915, 0.6183], ["O", 0.7626, 0.9545, 0.3483], ["O", 0.1865, 0.1697, 0.3563], ["O", 0.6231, 0.8746, 0.9349], ["O", 0.3958, 0.4912, 0.8263], ["O", 0.0225, 0.0701, 0.4966], ["Hf", 0.8561, 0.115, 0.3981], ["O", 0.8406, 0.4449, 0.2559], ["O", 0.7529, 0.4049, 0.4379], ["Hf", 0.5921, 0.8988, 0.3486], ["Si", 0.2934, 0.5753, 0.8533], ["Hf", 0.0775, 0.5631, 0.5811], ["O", 0.8391, 0.9603, 0.0422], ["O", 0.1579, 0.5415, 0.7934], ["O", 0.0402, 0.547, 0.1526], ["O", 0.9382, 0.2767, 0.4022], ["O", 0.6971, 0.1116, 0.9012], ["O", 0.422, 0.3638, 0.6187], ["Hf", 0.2845, 0.7854, 0.9682], ["Si", 0.7941, 0.4643, 0.8828], ["Hf", 0.2054, 0.5552, 0.1521], ["O", 0.1493, 0.1147, 0.9073], ["O", 0.2542, 0.3805, 0.1607], ["O", 0.2768, 0.6237, 0.2956], ["O", 0.0661, 0.9545, 0.0759], ["O", 0.972, 0.4972, 0.4606], ["O", 0.9736, 0.7817, 0.2053], ["O", 0.8973, 0.1472, 0.7899], ["O", 0.4286, 0.8663, 0.0301], ["O", 0.9268, 0.485, 0.8369], ["O", 0.1752, 0.7452, 0.1007], ["Hf", 0.7258, 0.1617, 0.7185], ["Hf", 0.1168, 0.0725, 0.2154], ["Hf", 0.5232, 0.0348, 0.8696], ["Si", 0.1762, 0.3182, 0.6646], ["O", 0.1122, 0.3798, 0.9457], ["O", 0.2572, 0.2855, 0.7791], ["O", 0.2183, 0.4406, 0.5952], ["O", 0.1675, 0.665, 0.4868], ["O", 0.4493, 0.9923, 0.3769], ["O", 0.8513, 0.7172, 0.0077], ["Hf", 0.6558, 0.3486, 0.2701], ["Hf", 0.4265, 0.3252, 0.7879], ["O", 0.6383, 0.2822, 0.0545], ["O", 0.7518, 0.3242, 0.8629], ["Hf", 0.8333, 0.894, 0.2039], ["O", 0.3506, 0.0352, 0.8266], ["Si", 0.8763, 0.7454, 0.639], ["Si", 0.0957, 0.8402, 0.1622], ["O", 0.9923, 0.6706, 0.6678], ["O", 0.488, 0.2678, 0.1976], ["O", 0.7831, 0.6689, 0.5574], ["O", 0.3755, 0.5799, 0.5066]]}, "run_times": ["r²SCAN and HSE06 on the channel's crystal in our DFT code (8 atoms): 26 s on 16 vCPUs (Intel Xeon).", "melt, quench and vibrations of the glass with PET-MAD, 6 runs (108 atoms): 848 to 2,033 s each on 4 vCPUs (AMD EPYC, Intel Xeon).", "r²SCAN relaxation of the glass in our DFT code, 6 runs (108 atoms): 125 to 521 s each on 16 vCPUs (AMD EPYC, Intel Xeon).", "levels of the glass in our DFT code, once with HSE06 and twice with dielectric-dependent PBE0, 6 runs (108 atoms): 339 to 556 s each on 16 vCPUs (AMD EPYC).", "melt and quench of the insulator on the channel with PET-MAD, 10 runs (224 atoms): 469 to 1,367 s each on 16 vCPUs (AMD EPYC, Intel Xeon).", "r²SCAN relaxation of the stack in our DFT code, 10 runs (224 atoms): 156 to 368 s each on 16 vCPUs (AMD EPYC, Intel Xeon)."]}